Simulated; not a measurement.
{"formula": "K4Y3NpSe8", "space_group": "R-3m", "property": "band gap", "method": {"name": "HSE06, without phonons or spin–orbit coupling", "program": "dft", "known_error": "We have no test on such magnets, and in our tests on four magnetic dioxides of actinides HSE06 missed the measured gap by 0.3 eV on average."}, "notes": ["Spin–orbit coupling, which is left out, splits a partly filled f shell, and may change this gap markedly.", "The remaining notes are on the crystal's structure and ground state.", "A partly filled 5f shell has several states in r²SCAN, and a calculation can end in one that is up to 0.1 eV per atom above the lowest, with another gap and another ranking of the magnetic orders.", "The ground state's moments on neptunium are the spins alone, without the orbital moments that spin–orbit coupling brings. The real moments on neptunium, and their order, may be quite different, or they may vanish.", "r²SCAN puts the filled 5f levels of neptunium too high and the empty ones too low, so the real gap may be much wider than r²SCAN's.", "r²SCAN+rVV10 can choose the wrong magnetic order, or give one to a crystal that really has none."], "caution": "The crystal's structure or ground state is in some doubt; see the notes after the results.", "values": {"band_gap_eV": 2.06, "gap_type": null, "least_direct_gap_eV": null, "band_gap_with_spin_orbit_eV": null}, "structure": {"cell": {"a": 8.422, "c": 22.664}, "sites": [["K", "3a", 0, 0, 0], ["K", "9e", 0.5, 0, 0], ["Y", "9d", 0.5, 0, 0.5], ["Np", "3b", 0, 0, 0.5], ["Se", "6c", 0, 0, 0.2359], ["Se", "18h", 0.1637, 0.8363, 0.0968]], "relaxed_in": "r²SCAN+rVV10", "starting_structure": "a calculated one from the Alexandria database"}, "ground_state": {"method": "r²SCAN+rVV10", "program": "dft", "energy_above_hull_meV_per_atom": 2, "band_gap_eV": 1.16, "band_gap_with_spin_orbit_eV": 0.89, "magnetic_order": "antiferromagnetic"}, "notes_on_the_results": {"notes": ["Whether the gap is direct is left open, since the calculated cell, of 32 atoms, is nearly 8 copies of a smaller one, whose bands it folds together.", "HSE06 with spin–orbit coupling isn't set up here for magnets. The change that the coupling makes in r²SCAN+rVV10 would leave a gap of 1.79 eV, but what it does to this partly filled shell there needn't hold in HSE06.", "The remaining notes are on the crystal's structure and ground state.", "The ground state's band edges weren't searched for again with spin–orbit coupling, so its gap with that may be too wide."]}, "run_times": {"this_property": ["HSE06 single point with band energies, 2 runs (32 atoms, 9 k-points, bands at 5 k-points, spin-polarised): 27 to 38 min each on 32 vCPUs (Intel Xeon).", "PBEsol+U single point, 2 runs (32 atoms, 3 k-points, spin-polarised): 41 s to 7.7 min each on 4 vCPUs (Intel Xeon).", "PBEsol+U search for the lowest filling of the orbitals (32 atoms, 3 k-points, spin-polarised, light settings): 7.2 min on 4 vCPUs (Intel Xeon).", "Together these used 36 vCPU-hours."]}}